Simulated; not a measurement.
{"formula": "RbSrInBr6", "space_group": "P-31c", "property": "refractive index and optical absorption", "method": {"name": "r²SCAN+rVV10 by independent particles, moved to HSE06's gap, without excitons, local fields, phonons or spin–orbit coupling", "program": "dft", "known_error": "In our tests on 54 crystals with direct gaps over 1.2 eV, it missed the refractive index measured below the gap by 3% on average, while Abbe numbers were about a quarter too high, and absorption near the edge was often only half the measured."}, "notes": ["The onsets rest on HSE06's gap, which is too narrow in such halides, and leave out excitons, which lower a real edge and so take back part of that error. In our tests on five, that gap lay from 1.5 eV under the measured edge of absorption to 0.3 above it.", "The remaining notes are on the crystal's structure and ground state.", "The gap of a halide in r²SCAN+rVV10 is typically 25 to 35% too narrow, by our tests."], "caution": "Some of these results are doubtful; see the notes after them.", "values": {"refractive_index_at_long_wavelengths": 1.75, "electronic_permittivity": 3.05, "refractive_index_at_589_nm": 1.79, "refractive_index_at_589_nm_by_polarisation": {"across c": 1.79, "along c": 1.77}, "birefringence_at_long_wavelengths": 0.014, "birefringence_at_589_nm": 0.016, "abbe_number": 27, "onset_of_direct_absorption_at_1_per_μm_eV": 4.21, "onset_above_band_gap_eV": 0.11, "onset_of_direct_absorption_at_10_per_μm_eV": 4.44, "direct_absorption_at_589_nm_per_μm": 0, "efficiency_of_an_ideal_solar_cell_0.5_μm_thick_by_direct_absorption_percent": 0.0}, "structure": {"cell": {"a": 7.531, "c": 13.799}, "sites": [["Rb", "2b", 0, 0, 0], ["Sr", "2c", "1/3", "2/3", 0.25], ["In", "2d", "2/3", "1/3", 0.25], ["Br", "12i", 0.0348, 0.3888, 0.6345]], "relaxed_in": "r²SCAN+rVV10", "starting_structure": "a calculated one from the Alexandria database"}, "ground_state": {"method": "r²SCAN+rVV10", "program": "dft", "energy_above_hull_meV_per_atom": 51, "magnetic_order": "none"}, "notes_on_the_results": {"notes": ["Every transition is moved up by 0.72 eV, which makes the least direct gap 4.13 eV, as in HSE06. The band gap in HSE06 is 4.10 eV, and without phonons nothing is absorbed between the two.", "The transition across r²SCAN+rVV10's least direct gap, at Γ, is weak: its Kane energy 2|p|²/m is 0.67 eV, as a mean over polarisations (0.01 across c and 2.0 along c). That is summed over the 3 transitions within about 0.03 eV of the lowest. The first transition at that point whose mean Kane energy is 1 eV or more lies 0.21 eV higher.", "Some polarisation reaches 1 per μm at 4.16 eV, and at 4.32 eV all of them do, a spread of 0.15 eV. By axis, it is first reached at 4.32 eV across c and 4.16 eV along c.", "Up to 11 eV, the mean ε₂, smoothed by 0.1 eV, has peaks of 1.5 at 4.9 eV, 6.0 at 6.6 eV and 6.3 at 8.0 eV.", "Spin–orbit coupling, which is left out, narrows the band gap by 0.07 eV, and may move the onsets by as much."]}, "run_times": {"this_property": ["HSE06 single point with band energies (18 atoms, 12 k-points, bands at 2 k-points): 33 s on 16 vCPUs (Intel Xeon).", "r²SCAN+rVV10 single point with independent-particle optics (18 atoms, 32 k-points, 198 bands, k·p interpolation between the k-points): 52 s on 4 vCPUs (AMD EPYC).", "r²SCAN+rVV10 single point with independent-particle optics (18 atoms, 32 k-points, 1 k-point for the optics, 55 empty bands): 22 s on 4 vCPUs (AMD EPYC).", "Together these used 14 vCPU-minutes."]}}